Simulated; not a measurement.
{"formula": "Pb8Cd(BO3)6", "space_group": "R-3", "property": "electric field gradients and quadrupole couplings", "method": {"name": "r²SCAN", "program": "dft", "known_error": "In our tests on 74 crystals, 83 quadrupole couplings of various elements lay typically 10% from the measured ones, and within 25% four times in five, though small ones can be far off."}, "notes": ["The gradients are for atoms at rest. Vzz is the tensor's principal value of largest size. A coupling is the size of eQVzz/h, for the isotope's tabulated quadrupole moment Q (Stone, IAEA, INDC(NDS)-0833, 2021). A site's number counts its element's sites in the structure's order.", "Spin–orbit coupling is left out, which can move the gradients at and beside Pb. In our tests it moved some heavy elements' by next to nothing, and Bi's in Bi₂Se₃ by over half.", "We haven't compared a gradient at Pb1 and Pb2 with measurement, so the known error doesn't cover it.", "The remaining notes are on the crystal's structure and ground state.", "The gap in r²SCAN is typically 20 to 30% too narrow, by our tests.", "With spin–orbit coupling a gap in r²SCAN is usually too narrow, so it needn't be nearer the real one than the gap without."], "structure": {"cell": {"a": 9.663, "c": 18.884}, "sites": [["Pb", "6c", 0, 0, 0.1901], ["Pb", "18f", 0.0299, 0.2713, 0.5827], ["Cd", "3a", 0, 0, 0], ["B", "18f", 0.0132, 0.6031, 0.5694], ["O", "18f", 0.0018, 0.4025, 0.1317], ["O", "18f", 0.0323, 0.1953, 0.0778], ["O", "18f", 0.0672, 0.5581, 0.4155]], "relaxed_in": "r²SCAN", "starting_structure": "a calculated one from the Materials Cloud three-dimensional crystals database, as copied in the data set Massive Atomic Diversity"}, "values": {"sites": {"Pb1": {"Vzz_1e21_V_per_m2": 6.32, "asymmetry": 0.0}, "Pb2": {"Vzz_1e21_V_per_m2": -32.7, "asymmetry": 0.38}, "Cd": {"Vzz_1e21_V_per_m2": -5.11, "asymmetry": 0.0}, "B": {"Vzz_1e21_V_per_m2": 2.64, "asymmetry": 0.02, "Vzz_axis": "at 89° to its shortest bond (to O)", "isotope": "11B", "quadrupole_coupling_size_MHz": 2.59, "highest_NQR_line_MHz": 1.29}, "O1": {"Vzz_1e21_V_per_m2": -6.88, "asymmetry": 0.75, "isotope": "17O", "quadrupole_coupling_size_MHz": 4.26, "highest_NQR_line_MHz": 1.17}, "O2": {"Vzz_1e21_V_per_m2": 4.54, "asymmetry": 0.74, "isotope": "17O", "quadrupole_coupling_size_MHz": 2.81, "highest_NQR_line_MHz": 0.777}, "O3": {"Vzz_1e21_V_per_m2": 5.11, "asymmetry": 0.65, "isotope": "17O", "quadrupole_coupling_size_MHz": 3.16, "highest_NQR_line_MHz": 0.886}}}, "ground_state": {"method": "r²SCAN", "program": "dft", "energy_above_hull_meV_per_atom": 1, "magnetic_order": "none"}, "notes_on_the_results": {"notes": ["Among the atoms of B, Vzz lies along 3 different directions.", "By Löwdin's projections, B's p orbital along the axis of Vzz holds 0.55 electrons, and the two across it 0.64 each on average. These counts move charge from anions to cations, so they compare only between sites with like neighbours, and to about 0.03 electron. In our tests an imbalance of under 0.2 electron followed the gradient poorly."]}, "run_times": {"this_property": ["r²SCAN single point with electric field gradients (33 atoms, 80 k-points): 11 s on 16 vCPUs (AMD EPYC).", "r²SCAN single point (33 atoms, 80 k-points): 15 s on 16 vCPUs (AMD EPYC).", "Together these used 6.9 vCPU-minutes."]}}